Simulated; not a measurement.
{"series": "elimination from an adsorbed fragment, as the site changes (reaction: SiHCl* → Si* + HCl(g); crystal: Si; face: (001)-2×1; cover of the other sites: none; top layers: with its top layer of Ge)", "what_changes": "the site", "about": "These values are gathered from the members' own records, and the series may have further members that aren't given here. A pair of members is compared in the methods that have both. The methods disagree on it if two put it in opposite orders, each by more than any stated margin, and it's otherwise too close to tell if one is within that margin. Signs are counted likewise. A percentage is null where the mean size is within the margin. Agreement between methods doesn't show that they're right.", "quantities": [{"quantity": "the largest rise on the whole way from the reactants to the products, any desorption included, in eV", "methods_and_checks": ["Plane-wave PAW DFT on slabs in the DFT code, with no zero-point terms. A learned potential proposed the structures, r²SCAN+rVV10 converged them, and any other method is a single point on those. This sort of step hasn't been checked against measurements. Where 17 of our saddles' energies from the gas were set against experiments, mostly for small molecules on silicon and metals, r²SCAN+rVV10 was off by 0.38 eV on average (70% of their mean size), and too low in 16. On the same structures the error was 0.30 eV (55%) in rev-vdW-DF2, 0.28 eV (51%) in RPBE. RPBE has no dispersion term, so can put a state that dispersion binds, as it does a large adsorbed molecule, far too high. The methods' agreement is therefore also counted without it."], "members": [{"member": "bridging neighbouring atoms of two dimers in one row (Ge and Ge)", "note": "Its own record lists a doubt.", "r²SCAN+rVV10": 2.04, "HSE06-D3(BJ)": 2.0, "rev-vdW-DF2": 1.79, "RPBE": 1.59}, {"member": "bridging the two atoms of one dimer (Ge and Ge)", "r²SCAN+rVV10": 2.35, "HSE06-D3(BJ)": 2.27, "rev-vdW-DF2": 2.05, "RPBE": 2.1}], "agreement": {"margin": 0.03, "all methods but RPBE": {"on_each_member's_sign": {"agree": 2, "disagree": 0}, "on_each_pair's_order": {"agree": 1, "disagree": 0}}, "all methods": {"on_each_member's_sign": {"agree": 2, "disagree": 0}, "on_each_pair's_order": {"agree": 1, "disagree": 0}}, "HSE06-D3(BJ) against r²SCAN+rVV10": {"on_each_member's_sign": {"agree": 2, "disagree": 0}, "on_each_pair's_order": {"agree": 1, "disagree": 0}, "mean_difference": -0.06, "mean_absolute_difference_as_percent_of_the_mean_size": 2.7, "mean_absolute_difference_in_changes_between_members_as_percent_of_their_mean_size": 12.9}, "rev-vdW-DF2 against r²SCAN+rVV10": {"on_each_member's_sign": {"agree": 2, "disagree": 0}, "on_each_pair's_order": {"agree": 1, "disagree": 0}, "mean_difference": -0.275, "mean_absolute_difference_as_percent_of_the_mean_size": 12.5, "mean_absolute_difference_in_changes_between_members_as_percent_of_their_mean_size": 16.1}, "RPBE against r²SCAN+rVV10": {"on_each_member's_sign": {"agree": 2, "disagree": 0}, "on_each_pair's_order": {"agree": 1, "disagree": 0}, "mean_difference": -0.35, "mean_absolute_difference_as_percent_of_the_mean_size": 15.9, "mean_absolute_difference_in_changes_between_members_as_percent_of_their_mean_size": 64.5}}}, {"quantity": "the reaction energy, in eV", "methods_and_checks": ["Plane-wave PAW DFT on slabs in the DFT code, with no zero-point terms. A learned potential proposed the structures, r²SCAN+rVV10 converged them, and any other method is a single point on those. This sort of step hasn't been checked against measurements. Where 17 of our saddles' energies from the gas were set against experiments, mostly for small molecules on silicon and metals, r²SCAN+rVV10 was off by 0.38 eV on average (70% of their mean size), and too low in 16. On the same structures the error was 0.30 eV (55%) in rev-vdW-DF2, 0.28 eV (51%) in RPBE. RPBE has no dispersion term, so can put a state that dispersion binds, as it does a large adsorbed molecule, far too high. The methods' agreement is therefore also counted without it."], "members": [{"member": "bridging neighbouring atoms of two dimers in one row (Ge and Ge)", "note": "Its own record lists a doubt.", "r²SCAN+rVV10": 2.04, "HSE06-D3(BJ)": 2.0, "rev-vdW-DF2": 1.79, "RPBE": 1.59}, {"member": "bridging the two atoms of one dimer (Ge and Ge)", "r²SCAN+rVV10": 2.35, "HSE06-D3(BJ)": 2.27, "rev-vdW-DF2": 1.99, "RPBE": 1.75}], "agreement": {"margin": 0.03, "all methods but RPBE": {"on_each_member's_sign": {"agree": 2, "disagree": 0}, "on_each_pair's_order": {"agree": 1, "disagree": 0}}, "all methods": {"on_each_member's_sign": {"agree": 2, "disagree": 0}, "on_each_pair's_order": {"agree": 1, "disagree": 0}}, "HSE06-D3(BJ) against r²SCAN+rVV10": {"on_each_member's_sign": {"agree": 2, "disagree": 0}, "on_each_pair's_order": {"agree": 1, "disagree": 0}, "mean_difference": -0.06, "mean_absolute_difference_as_percent_of_the_mean_size": 2.7, "mean_absolute_difference_in_changes_between_members_as_percent_of_their_mean_size": 12.9}, "rev-vdW-DF2 against r²SCAN+rVV10": {"on_each_member's_sign": {"agree": 2, "disagree": 0}, "on_each_pair's_order": {"agree": 1, "disagree": 0}, "mean_difference": -0.305, "mean_absolute_difference_as_percent_of_the_mean_size": 13.9, "mean_absolute_difference_in_changes_between_members_as_percent_of_their_mean_size": 35.5}, "RPBE against r²SCAN+rVV10": {"on_each_member's_sign": {"agree": 2, "disagree": 0}, "on_each_pair's_order": {"agree": 1, "disagree": 0}, "mean_difference": -0.525, "mean_absolute_difference_as_percent_of_the_mean_size": 23.9, "mean_absolute_difference_in_changes_between_members_as_percent_of_their_mean_size": 48.4}}}]}